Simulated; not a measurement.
{"formula": "Cu2O", "space_group": "Pn-3m", "property": "a dopant's or impurity's charge states, levels and formation energy", "of": {"defect": "Na on Cu's site"}, "series": ["Guests on Cu's site in Cu2O (Pn-3m)", "Na on Cu's site in different crystals"], "results": {"r²SCAN": {"method": {"name": "r²SCAN supercell at one k-point, searched from several starting structures in PBEsol, corrected for its size, and set against HSE06's band edges, with the energies of the states that are stable or nearly so from a larger supercell of 120 atoms", "program": "VASP 6.6.1 for the supercells and the alignment of the band edges, and our DFT code for the host's permittivities, gap in HSE06 and competing phases, with our own scripts for the search, the relaxations and the size correction", "known_error": "As it's run here, against 16 measured levels of s and p elements on a site (12 in Si or Ge), this method was 0.09 eV off on average, or 7% of the gap (34% at worst), where guessing mid-gap is 31% off. That passed our mark. It gave no value for 2 more. The tests of the method as it's run here weren't blind: the calculation, and our rules for which values count, were refined after results on those cases had been seen, though nothing was fitted to them. Formation energies were checked only for 8 interstitial 3d metals in Si, and were 0.43 eV (16%) from measured ones on average, and mostly too low.", "formation_energies": "They are VASP's, all lowered by 0.01 eV, which is our DFT code's difference from it on single points at a charge of 0, each with its own elements. That is because VASP's PAW files here are lighter."}, "values": {"host_band_gap_in_HSE06_eV": 2.03, "stable_charges": [0], "transition_levels": [], "formation_energy_with_fermi_level_at_valence_band_top_eV": {"0": 0.59}, "formation_energy_with_fermi_level_in_mid_gap_eV": 0.59, "growth_for_these_energies": {"favours_the_defect": "most", "chemical_potentials_from_elements_at_0_K_eV": {"Na": -1.89, "Cu": 0.0}, "in_equilibrium_with": ["the phases into which the crystal would decompose, in its place", "elemental Cu", "solid CuO from the Materials Project", "solid NaCu₂O₂ from the Materials Project"]}}, "bader_charges": {"method": "Bader's partition of r²SCAN's density in our DFT code, on VASP's structures and spins, in units of e. They are usually much smaller than formal charges.", "by_the_cell's_charge": {"0": {"guest": 0.85, "atom_that_it_replaces": 0.57, "nearest_neighbours": [{"element": "O", "count": 2, "mean_charge": -1.18, "in_the_perfect_crystal": -1.15}]}}}, "second_code": {"method": "Our DFT code repeated the stable states in r²SCAN as single points on VASP's structures and spins, with its own PAW files and its own energies of the elements. It then searched each for a lower electronic state, with the spin free and the atoms held. The structures, the band edges, any change in a larger supercell and any hydrogen-like estimate are taken from the first calculation, so those aren't checked.", "formation_energy_from_the_elements_in_mid_gap": {"VASP_eV": -1.29, "dft_eV": -1.3, "difference_as_percent": -0.5}, "search_by_charge": {"0": "It found no state more than 0.05 eV lower."}}}, "HSE06": {"method": {"name": "HSE06 supercell at one k-point, with the atoms relaxed from where r²SCAN left them after a search in PBEsol, and corrected for its size, with r²SCAN's changes of energy in a larger supercell of 120 atoms", "program": "Our DFT code, after the semilocal runs in VASP 6.6.1, with our own scripts for the search, the relaxations and the size correction", "known_error": "As it's run here, against 18 measured levels of s and p elements on a site (13 in Si or Ge), this method was 0.08 eV off on average, or 9% of the gap (36% at worst), and mostly too high, where guessing mid-gap is 32% off. That passed our mark. The tests of the method as it's run here weren't blind: the calculation, and our rules for which values count, were refined after results on those cases had been seen, though nothing was fitted to them."}, "values": {"host_band_gap_eV": 2.03, "stable_charges": [0], "transition_levels": []}}, "DD-RSH-CAM": {"method": {"name": "DD-RSH-CAM supercell at one k-point, with the atoms relaxed from where r²SCAN left them after a search in PBEsol, and corrected for its size, with r²SCAN's changes of energy in a larger supercell of 120 atoms", "program": "Our DFT code, after the semilocal runs in VASP 6.6.1, with our own scripts for the search, the relaxations and the size correction", "known_error": "As it's run here, against 16 measured levels of s and p elements on a site (13 in Si or Ge), this method was 0.10 eV off on average, or 10% of the gap (42% at worst), and mostly too high, where guessing mid-gap is 31% off. That passed our mark. It gave no value for 2 more. The tests of the method as it's run here weren't blind: the calculation, and our rules for which values count, were refined after results on those cases had been seen, though nothing was fitted to them."}, "values": {"host_band_gap_eV": 2.34, "stable_charges": [0], "transition_levels": []}}}, "agreement": "The functionals r²SCAN, HSE06 and DD-RSH-CAM agree that this defect stays neutral, with no donor or acceptor level. These results aren't independent: the hybrids start from r²SCAN's structures and spins, or from each other's, and try no other charge, and r²SCAN takes HSE06's band edges.", "formation_energy_from_the_elements_in_mid_gap": {"about": "The guest comes from its element at 0 K, and any atom that it replaces returns to its own, so no compound limits their chemical potentials. The Fermi level is in the middle of HSE06's gap, and each method has its own lowest charge there. The elements have r²SCAN's structures and magnetic orders in each method, but for weak moments and moves worth under 0.05 eV, and any change that r²SCAN found in a larger supercell is added in each. Unless it's noted otherwise, the r²SCAN and rev-vdW-DF2 values are VASP's, shifted by our DFT code's difference from it on single points in r²SCAN. The HSE06 value comes from the same code and supercells as its levels, with no dispersion forces. The rev-vdW-DF2 value comes from single points in VASP on r²SCAN's structures and spins, at each charge within 0.5 eV of the lowest in r²SCAN. HSE06's and rev-vdW-DF2's formation energies haven't been checked against measurements.", "r²SCAN": {"program": "VASP, shifted towards our DFT code", "charge": 0, "energy_eV": -1.3}, "HSE06": {"program": "our DFT code", "charge": 0, "energy_eV": -1.02, "by_charge_with_fermi_level_at_valence_band_top_eV": {"0": -1.02}}, "rev-vdW-DF2": {"program": "VASP, shifted towards our DFT code", "charge": 0, "energy_eV": -1.17}, "agreement": {"on_the_sign": "they agree", "spread_eV": 0.28, "spread_as_percent_of_the_mean_size": 24}}, "explaining_quantities": {"about": "These are for the first supercell, and the charges that came out stable, except those whose energy is only an estimate. Each functional relaxes from the last one's structure, and stops once it's predicted to gain under 8 meV more (16 in r²SCAN, after its first step), so distances may be a few hundredths of an Å off its own minimum, or still the last one's. One k-point can split bonds that should be equal, by as much as 6% for a soft centre in a narrow gap, and so a splitting of that size doesn't show a real distortion. A guest's move off its site may be false too. Orbitals are Kohn–Sham ones at the supercell's one k-point, which misses the band edges, and count from that functional's own valence-band top with no correction for the cell's charge, so they aren't transition levels. The nearest atoms needn't all be bonded.", "host_band_edges_on_r²SCAN's_structure_with_the_mean_potentials_aligned": {"r²SCAN": {"valence_band_top_eV": 0.0, "conduction_band_bottom_eV": 0.79}, "HSE06": {"valence_band_top_eV": -0.82, "conduction_band_bottom_eV": 1.21}}, "host_static_permittivity_in_r²SCAN_principal_values": [9.2, 9.2, 9.2], "r²SCAN": {"moments_and_shares": "within VASP's atomic spheres", "nearest_atoms_of_the_replaced_atom_Å": {"O": [1.84, 1.84]}, "by_charge": {"0": {"no_atom_moved_in_this_functional": true, "nearest_atoms_Å": {"O": [2.1, 2.1]}, "guest_off_its_site_Å": 0.01, "largest_move_of_a_host_atom_Å": 0.26, "the_cell's_moment_μB": 0, "highest_filled_orbital": {"eV": -0.11, "percent_on_the_guest": 0}, "lowest_empty_orbital": {"eV": 1.19, "percent_on_the_guest": 0}}}}, "HSE06": {"moments_and_shares": "Hirshfeld's and Voronoi's, in our DFT code", "nearest_atoms_of_the_replaced_atom_Å": {"O": [1.84, 1.84]}, "by_charge": {"0": {"nearest_atoms_Å": {"O": [2.1, 2.1]}, "guest_off_its_site_Å": 0.01, "largest_move_of_a_host_atom_Å": 0.26, "the_cell's_moment_μB": 0, "highest_filled_orbital": {"eV": -0.12, "percent_on_the_guest": 0}, "lowest_empty_orbital": {"eV": 2.45, "percent_on_the_guest": 2}}}}, "DD-RSH-CAM": {"moments_and_shares": "Hirshfeld's and Voronoi's, in our DFT code", "nearest_atoms_of_the_replaced_atom_Å": {"O": [1.84, 1.84]}, "by_charge": {"0": {"nearest_atoms_Å": {"O": [2.09, 2.09]}, "guest_off_its_site_Å": 0.01, "largest_move_of_a_host_atom_Å": 0.25, "the_cell's_moment_μB": 0, "highest_filled_orbital": {"eV": -0.08, "percent_on_the_guest": 0}, "lowest_empty_orbital": {"eV": 2.81, "percent_on_the_guest": 2}}}}}, "structure": {"host": {"relaxed_in": "r²SCAN", "relaxed_by": "our DFT code", "origin_choice": 2, "cell": {"a": 4.247}, "sites": [["Cu", "4b", 0, 0, 0], ["O", "2a", 0.25, 0.25, 0.25]], "starting_structure": "a measured one from the Crystallography Open Database"}, "defect_in_r²SCAN": {"supercell_vectors_Å": [[0.0, -4.247, -8.493], [-8.493, 0.0, 4.247], [-4.247, 8.493, 0.0]], "the_16_nearest_atoms_from_the_guest_by_charge_Å": {"0": [["O", -1.19, -1.22, -1.22], ["O", 1.22, 1.21, 1.21], ["Cu", -2.19, 2.21, 0.0], ["Cu", -2.2, 0.0, 2.22], ["Cu", 2.2, -2.22, 0.0], ["Cu", 2.21, -0.01, -2.22], ["Cu", 0.01, 2.21, -2.22], ["Cu", 0.0, -2.22, 2.21], ["Cu", -2.23, -0.13, -2.23], ["Cu", -2.23, -2.24, -0.13], ["Cu", 2.25, 0.11, 2.22], ["Cu", 0.13, 2.23, 2.23], ["Cu", 2.24, 2.23, 0.12], ["Cu", -0.1, -2.25, -2.24], ["O", -3.14, 1.07, 1.07], ["O", 3.15, -1.08, -1.07]]}}}, "notes": {"on all the methods": ["Charges from +2 to −2 were calculated, in a supercell of 54 atoms whose images lie 9.5 Å apart. There, at one mean-value k-point, away from Γ, VASP relaxed 17 defect structures with PBEsol, and then, with r²SCAN, the best at each charge that the defect held. A relaxation stops, often at its first step in the second functional, once it is predicted to gain under 4 meV more in the first or 8 meV in the second (16 after its first step), and that gain is counted. One that runs out of steps may have up to 50 meV left. The size correction (after Kumagai and Oba) uses a static permittivity of 9.2. Of the structures in PBEsol, 4 began from random distortions, at a charge of 0. Where PBEsol left other forms near the best there, the lowest few were relaxed in r²SCAN too. That stage found no clearly lower state that is counted.", "An electron that might trap itself beside it wasn't sought.", "Only the nearest neighbours are listed, so longer bonds may be left out.", "Every value leaves out spin–orbit coupling, which in r²SCAN narrows the host's gap by 0.09 eV (11%).", "The host was relaxed with its symmetry kept. On a coarser k-mesh that both codes took, VASP's gap with the supercell's PAW files differs from our DFT code's in HSE06 by +0.007 eV (+0.4%), and in DD-RSH-CAM by +0.018 eV (+0.8%).", "DD-RSH-CAM's share of exact exchange comes from the electronic permittivity in r²SCAN, and wasn't made self-consistent. Fitted to the screening in the random-phase approximation on r²SCAN's bands, its inverse range is 1.37 Å⁻¹.", "The search can still miss a lower structure. In 91 settled defects of a random sample, twelve further random starting structures at each charge that they held lowered the least energy at some Fermi level by over 0.1 eV in 11, in r²SCAN's first supercell. The median of those falls was 0.4 eV (17% of the gap), and the largest 1.9 eV. Counting unstable charges too, 27 of 424 states fell by over 0.1 eV. This record's values include no such further random structures.", "To scale any error here, 0.1 eV is 4.9% of this crystal's gap in HSE06. The tests and other runs of ours that the methods' notes cite mostly used earlier builds of the programs."], "on r²SCAN": ["Aligned by the mean electrostatic potential, HSE06's valence-band top lies 0.82 eV below r²SCAN's, and its conduction-band bottom 0.42 eV above r²SCAN's, whose gap is 0.79 eV with the supercell's settings. Unless it is said below, a deep level stays put while those edges move, so its depth changes by that edge's shift.", "With r²SCAN, VASP also relaxed the states that are stable or nearly so in a larger supercell, of 120 atoms whose images lie 12.7 Å apart, and corrected them likewise. That changed their energies by 0.00 eV at 0. The results include those changes, while the structures are the first cell's. Any other charge takes the change of the nearest one that was repeated. Counting from the valence-band top, the first cell alone gave no level in the gap.", "The defect is neutral at every Fermi level, with no level in the gap.", "At a charge of 0, it has 2 O at 2.10 Å, where Cu had 2 O at 1.84 Å.", "These energies put the crystal 34 meV per atom above its competing phases of other formulas, so it is taken as level with them, which narrows the chemical potentials' range or fixes them.", "O₂ is taken as no richer than at 1000 K and 1 bar, and all else is at 0 K.", "The supercell's shape and volume were held, and the strain around this Na reaches its images, so the formation energies may be too high or too low.", "The chemical potentials rest on energies at 0 K in r²SCAN, by our DFT code, of the elements, the host and any competing phases, each relaxed within its symmetry and searched for lower magnetic states in small cells. Those phases were picked from lists of known and predicted crystals by earlier calculations and learned potentials' estimates, so one may have been missed. Unmeasured cells that seem to be only the host with a little of the guest weren't counted."], "on HSE06": ["Our DFT code then relaxed the perfect cell and one of the defect's structures in HSE06, on the same lattice. The perfect cell's atoms hardly moved. The valence-band top is the perfect cell's highest level, moved by HSE06's step from its k-point to the true top, and the gap of 2.0 eV is HSE06's by our DFT code.", "At each structure's end our DFT code searched for a lower electronic state, with the net spin free. The atoms were held in that search, so it can miss a state that is lower only once they have moved. For the states that count it found none more than 0.03 eV lower.", "With r²SCAN, VASP also relaxed the states that are stable or nearly so in a larger supercell, of 120 atoms whose images lie 12.7 Å apart, and corrected them likewise. That changed their energies by 0.00 eV at 0. HSE06 wasn't run in that cell, and its energies at those charges are given the same changes. Any other charge takes the change of the nearest one that was repeated.", "The defect is neutral at every Fermi level, with no level found in the gap. No positive state was found to be stable in the gap. No negative state was found to be stable in the gap.", "Counting from the valence-band top, the study from r²SCAN's energies, in the same gap, has no level in the gap.", "At a charge of 0, it has 2 O at 2.10 Å, where Cu had 2 O at 1.84 Å.", "The defect's own relaxation in HSE06 gained 0.06 eV at 0."], "on DD-RSH-CAM": ["Our DFT code then relaxed the perfect cell and one of the defect's structures in DD-RSH-CAM, on the same lattice. The perfect cell's atoms hardly moved. The valence-band top is the perfect cell's highest level, moved by DD-RSH-CAM's step from its k-point to the true top, and the gap of 2.3 eV is DD-RSH-CAM's by our DFT code. DD-RSH-CAM's share of exact exchange falls from 100% at short range to 12% at long range, which is the inverse of the crystal's electronic permittivity, and is half way between at 0.3 Å. In our tests DD-RSH-CAM gives Cu₂O its measured gap, but makes those of CuCl, CuBr and CuI 0.5 to 0.8 eV too wide.", "At each structure's end our DFT code searched for a lower electronic state, with the net spin held, since that search didn't finish in the perfect cell. The atoms were held in that search, so it can miss a state that is lower only once they have moved. For the states that count it found none more than 0.03 eV lower.", "With r²SCAN, VASP also relaxed the states that are stable or nearly so in a larger supercell, of 120 atoms whose images lie 12.7 Å apart, and corrected them likewise. That changed their energies by 0.00 eV at 0. DD-RSH-CAM wasn't run in that cell, and its energies at those charges are given the same changes. Any other charge takes the change of the nearest one that was repeated.", "The defect is neutral at every Fermi level, with no level found in the gap. No positive state was found to be stable in the gap. No negative state was found to be stable in the gap.", "Counting from the valence-band top, the study from r²SCAN's energies, in HSE06's gap of 2.0 eV, has no level in the gap.", "At a charge of 0, it has 2 O at 2.09 Å, where Cu had 2 O at 1.84 Å.", "The defect's own relaxation in DD-RSH-CAM gained 0.11 eV at 0."]}, "run_times": ["HSE06 single point, with a search for lower states, in our DFT code (54 atoms): 450 s on 8 vCPUs (AMD EPYC).", "HSE06 relaxation, with a search for lower states, in our DFT code, 2 runs (54 atoms): 210 to 456 s each on 8 vCPUs (AMD EPYC).", "HSE06 band edges of the host in our DFT code (6 atoms): 7 s on 16 vCPUs (AMD EPYC).", "DD-RSH-CAM single point, with a search for lower states, in our DFT code (54 atoms): 2,666 s on 8 vCPUs (AMD EPYC).", "DD-RSH-CAM relaxation, with a search for lower states, in our DFT code, 2 runs (54 atoms): 288 to 681 s each on 8 vCPUs (Intel Xeon).", "DD-RSH-CAM band edges of the host in our DFT code (6 atoms): 8 s on 16 vCPUs (AMD EPYC).", "HSE06 single point of a reference in our DFT code, 2 runs (1 atoms): 18 to 38 s each on 8 vCPUs (AMD EPYC).", "r²SCAN single point, with a search for lower states, in our DFT code, 2 runs (54 atoms): 70 to 72 s each on 8 vCPUs (Intel Xeon).", "r²SCAN single point of a reference in our DFT code, 2 runs (1 atoms): 4 s each on 8 vCPUs (AMD EPYC)."]}